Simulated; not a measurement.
{"material": "amorphous SiO₂/largely crystalline HfO₂ with an oxide layer of 75% Mo and 25% Dy", "family": "dipole layers between amorphous silica and largely crystalline hafnia", "design": {"dopant": "Mo", "codopant": "Dy", "share": 25}, "added_cations_1e14_per_cm2": {"Dy": 1.81, "Mo": 5.44}, "method": "Learned potentials made this structure. NEP89 quenched the two films, and PET-MAD relaxed them, and then, with every mass set to 25 u, melted the middle of the stack at 5000 K, held it at 3200 K for 4.5 ps, cooled it to 1400 K in 9 ps and then to 100 K, and relaxed it. r²SCAN in our DFT code at 500 eV (PAW, Γ point, dipole correction) then relaxed it for up to 12 steps, towards 0.12 eV/Å. Atoms tagged 0 stayed where the potentials put them, and those tagged 2 moved as one body. The undoped stacks' and crystalline oxides' values were calculated beforehand in our DFT code, with the same PAW files. A threshold shift is the vacuum step of a blank, which is the same stack with a layer of HfO₂, less this stack's. The learned potential is poor for open 4f shells, so it melted Y in place of Dy, and only the DFT relaxation tells the two apart. There Dy is trivalent, with its 4f electrons held in the core, so their levels are left out of the gap.", "check_against_measurements": "This method missed its check: for six elements, differences between mean shifts were 0.32 V off, where 0.25 was allowed and predicting no change gives 0.44. That supports a large change's direction, and not its size. The other quantities are unchecked. Measured with Dy alone, in other stacks: about −0.25 V from a 1 nm cap, of which an unknown share reached the interface (Van Elshocht et al., Journal of Vacuum Science and Technology B 27, 209, 2009). No measured shift was compared for Mo.", "limits": "There is no silicon channel, gate metal or fixed charge, and the layer was put at the interface by hand. The potentials have no explicit long-range electrostatics. PET-MAD's energies favour large dipoles more than r²SCAN's do, so it probably exaggerates differences between layers. The slab's free faces can set its gap. The melt's height is fixed by an assumed volume for each oxide, which the added thickness mostly repeats.", "note": "This is one small glass. Its step scatters from glass to glass by 0.6 to 1.2 V, depending on the layer, so only the mean of many is a prediction. A state's shares are as our DFT code divides it among the atoms, and another division would give other shares.", "caution": "Some of these results are doubtful; see the notes after them.", "zero_of_the_shifts": "The blank only adds HfO₂ to HfO₂, which should shift nothing, yet its vacuum step lies 0.26 ± 0.05 V from that of the stack with no layer, for an unknown cause. So the zero of these shifts is unsure by about that much, and those from the blank were mostly more negative than the measured ones. This layer's mean shift is negative from the blank and positive from the stack with no layer, so the calculation doesn't show which way it moves a threshold.", "threshold_shift_of_all_cells_V": {"mean": -0.153, "standard_error": 0.077, "cells": 123, "mean_from_the_stack_with_no_layer": 0.105}, "r2SCAN": {"vacuum_step_hafnia_less_silica_eV": -0.478, "slab_gap_eV": 2.157, "highest_filled_state_shares": {"O": 0.94, "Si": 0.0, "Hf": 0.05, "Mo": 0.01, "Dy": 0.0}, "lowest_empty_state_shares": {"O": 0.39, "Si": 0.02, "Hf": 0.01, "Mo": 0.58, "Dy": 0.0}, "threshold_shift_V": -1.14, "largest_force_left_eV_per_angstrom": 0.085, "dopants": {"Dy": {"effective_coordination_number": 5.66, "oxygen_bond_angstrom": 2.264, "share_of_its_oxygens_on_Si": 0.2, "share_of_its_oxygens_on_Hf": 0.4}, "Mo": {"effective_coordination_number": 3.88, "oxygen_bond_angstrom": 1.775, "share_of_its_oxygens_on_Si": 0.24, "share_of_its_oxygens_on_Hf": 0.36}}, "Si_O_Si_bridges": 44, "oxygens_on_one_Si": 8, "O_O_bonds": 0}, "structure_from_the_learned_potentials": {"cell_angstrom": [10.5, 10.5, 30.0], "elements": "O O O O Si O Si O O O O O Si O O Si Si Si O Si Si O O O Si O Si O O Si O O O Si O O O O O Si Si O O Si O O O O O Si Si O O O O O O Si Si O Si O O O Si Si O O Si O O Si O O Hf Hf O O O O O O O O O Hf Hf O Hf O Hf Hf Hf Hf O O Hf O Hf O O O O O O O O Hf Hf O Hf Hf Hf O O O Hf O O O O O O Hf O Hf O O O O O O Hf Hf O O O Hf O O O O Hf Hf Mo O O Mo O O O O Dy O Mo O O O O O O O O O Mo O Mo O O Mo O O Dy", "tags": "10110000110111101011100100001110110111110001000101110100000011100101001011211212112221121211122221221211121222221122222121121111121221211112221211111111111111111111111111111", "positions_angstrom": [[3.057, 7.408, 10.496], [8.443, 6.073, 7.617], [7.42, 7.254, 12.246], [4.884, 0.338, 11.468], [9.724, 2.888, 8.098], [2.887, 0.908, 7.803], [4.263, 3.494, 6.771], [10.034, 6.24, 5.607], [0.63, 9.285, 9.984], [7.323, 9.91, 13.292], [4.219, 4.968, 6.104], [8.267, 6.16, 10.174], [3.71, 1.729, 8.892], [5.661, 6.923, 9.941], [1.896, 8.983, 12.187], [7.697, 0.242, 5.628], [3.784, 1.547, 11.667], [8.454, 5.959, 5.984], [9.004, 1.959, 17.332], [4.764, 4.493, 11.719], [6.843, 6.377, 10.944], [3.634, 6.554, 7.965], [2.22, 6.694, 5.801], [0.707, 4.692, 11.546], [1.938, 1.7, 6.716], [7.77, 4.581, 5.394], [6.352, 8.117, 5.888], [4.83, 7.526, 5.743], [7.582, 3.899, 9.316], [5.988, 0.517, 10.272], [7.03, 1.64, 10.765], [3.028, 2.708, 6.015], [8.907, 8.772, 8.731], [8.594, 5.167, 8.94], [8.655, 2.882, 6.911], [9.237, 1.934, 9.33], [4.429, 7.903, 12.722], [3.966, 5.052, 10.412], [2.935, 1.696, 10.301], [8.872, 9.905, 13.609], [7.491, 9.409, 8.271], [9.236, 10.458, 5.184], [0.541, 7.594, 7.702], [0.394, 9.05, 11.572], [6.641, 9.567, 5.156], [3.904, 3.24, 8.363], [10.012, 4.357, 8.733], [6.762, 9.735, 9.696], [6.643, 8.289, 7.47], [4.074, 6.492, 9.603], [8.137, 2.668, 10.278], [9.952, 10.123, 12.385], [7.672, 0.173, 7.262], [10.084, 7.637, 11.719], [0.144, 10.117, 7.469], [0.609, 8.67, 5.301], [5.844, 3.1, 6.6], [0.024, 8.908, 8.55], [0.727, 7.261, 6.101], [7.322, 1.73, 5.076], [8.984, 7.171, 12.8], [1.294, 9.91, 14.799], [4.64, 2.902, 11.86], [1.306, 0.767, 5.544], [0.179, 10.134, 5.839], [2.968, 7.738, 12.117], [0.671, 2.4, 7.517], [2.703, 1.304, 12.826], [3.73, 6.478, 6.368], [7.495, 7.1, 5.342], [5.177, 1.083, 8.998], [7.357, 3.101, 5.982], [4.826, 1.921, 21.17], [10.145, 1.865, 21.239], [7.364, 7.124, 24.496], [0.866, 3.534, 20.825], [4.84, 7.496, 18.948], [8.511, 1.875, 24.924], [7.669, 3.563, 19.15], [8.838, 3.626, 23.111], [7.569, 0.265, 19.111], [2.168, 8.736, 21.181], [3.261, 5.371, 24.921], [0.864, 3.622, 22.918], [0.825, 8.874, 24.877], [8.814, 9.072, 19.308], [6.04, 7.367, 17.241], [8.513, 8.873, 24.924], [8.825, 1.892, 19.521], [6.112, 3.627, 22.911], [1.051, 0.088, 20.726], [6.47, 3.757, 20.826], [0.747, 7.297, 20.792], [7.364, 3.625, 24.497], [3.267, 8.878, 24.92], [6.071, 8.876, 24.865], [4.703, 8.877, 23.391], [5.105, 3.66, 19.317], [9.955, 8.875, 23.402], [3.266, 1.875, 24.92], [7.352, 8.736, 20.632], [3.583, 3.625, 23.103], [9.241, 5.714, 17.167], [2.182, 1.869, 20.847], [0.078, 5.401, 21.244], [3.587, 7.125, 23.111], [7.656, 5.438, 20.965], [4.703, 1.877, 23.39], [7.367, 0.123, 24.497], [0.822, 1.876, 24.879], [9.954, 1.876, 23.403], [2.116, 3.623, 24.501], [6.257, 0.099, 20.686], [4.148, 9.969, 14.538], [8.836, 7.128, 23.106], [6.066, 5.376, 24.868], [2.116, 7.125, 24.502], [6.113, 7.123, 22.909], [0.866, 7.128, 22.917], [6.991, 6.312, 18.755], [3.586, 0.128, 23.104], [6.477, 1.423, 16.13], [10.072, 0.164, 19.311], [2.121, 0.124, 24.502], [9.321, 5.73, 13.453], [8.8, 5.289, 19.115], [7.993, 8.356, 17.55], [8.308, 3.129, 14.858], [7.398, 1.871, 21.034], [0.819, 5.379, 24.869], [9.712, 7.178, 19.456], [8.509, 5.378, 24.92], [4.7, 5.374, 23.393], [6.167, 6.941, 20.629], [6.07, 1.878, 24.864], [4.913, 8.857, 21.272], [10.151, 3.619, 19.279], [3.576, 8.918, 19.708], [10.119, 8.939, 21.22], [8.839, 0.125, 23.111], [0.865, 0.124, 22.922], [6.114, 0.124, 22.911], [8.968, 7.317, 16.183], [9.95, 5.378, 23.396], [10.079, 4.142, 12.66], [2.667, 4.473, 15.222], [7.137, 7.016, 15.481], [2.649, 0.39, 14.464], [9.166, 8.254, 14.07], [2.168, 10.214, 19.168], [0.423, 3.14, 13.718], [2.252, 6.64, 13.179], [5.881, 8.536, 14.175], [8.813, 3.224, 11.649], [1.724, 8.024, 17.233], [9.134, 0.344, 14.907], [2.572, 4.186, 19.939], [2.927, 1.456, 15.803], [1.888, 6.839, 15.966], [4.905, 10.424, 19.19], [1.95, 7.35, 18.932], [5.054, 5.384, 21.289], [0.052, 8.59, 17.021], [5.694, 9.1, 16.432], [8.192, 1.724, 15.807], [4.337, 5.049, 13.194], [3.649, 2.721, 19.781], [6.305, 4.981, 11.573], [3.369, 1.974, 18.273], [3.326, 5.839, 14.529], [4.54, 6.6, 15.632], [3.078, 9.116, 17.068], [4.658, 0.412, 17.02]]}, "structure_after_r2SCAN": {"cell_angstrom": [10.5, 10.5, 30.0], "elements": "O O O O Si O Si O O O O O Si O O Si Si Si O Si Si O O O Si O Si O O Si O O O Si O O O O O Si Si O O Si O O O O O Si Si O O O O O O Si Si O Si O O O Si Si O O Si O O Si O O Hf Hf O O O O O O O O O Hf Hf O Hf O Hf Hf Hf Hf O O Hf O Hf O O O O O O O O Hf Hf O Hf Hf Hf O O O Hf O O O O O O Hf O Hf O O O O O O Hf Hf O O O Hf O O O O Hf Hf Mo O O Mo O O O O Dy O Mo O O O O O O O O O Mo O Mo O O Mo O O Dy", "tags": "10110000110111101011100100001110110111110001000101110100000011100101001011211212112221121211122221221211121222221122222121121111121221211112221211111111111111111111111111111", "positions_angstrom": [[3.09, 7.508, 10.419], [8.443, 6.073, 7.617], [7.434, 7.423, 12.114], [4.856, 0.409, 11.466], [9.724, 2.888, 8.098], [2.887, 0.908, 7.803], [4.263, 3.494, 6.771], [10.034, 6.24, 5.607], [0.729, 9.346, 9.904], [7.37, 10.188, 12.928], [4.219, 4.968, 6.104], [8.295, 6.172, 10.169], [3.719, 1.73, 8.876], [5.683, 6.954, 9.879], [1.967, 9.13, 12.117], [7.697, 0.242, 5.628], [3.758, 1.631, 11.632], [8.454, 5.959, 5.984], [8.854, 2.402, 16.882], [4.767, 4.572, 11.735], [6.856, 6.438, 10.902], [3.634, 6.554, 7.965], [2.22, 6.694, 5.801], [0.55, 4.822, 11.64], [1.938, 1.7, 6.716], [7.77, 4.581, 5.394], [6.352, 8.117, 5.888], [4.83, 7.526, 5.743], [7.574, 3.922, 9.309], [5.986, 0.54, 10.279], [7.004, 1.691, 10.737], [3.028, 2.708, 6.015], [8.91, 8.779, 8.754], [8.603, 5.17, 8.941], [8.655, 2.882, 6.911], [9.227, 1.944, 9.328], [4.443, 8.011, 12.643], [3.971, 5.12, 10.418], [2.926, 1.748, 10.262], [8.892, 10.165, 13.341], [7.491, 9.409, 8.271], [9.236, 10.458, 5.184], [0.541, 7.594, 7.702], [0.47, 9.176, 11.484], [6.641, 9.567, 5.156], [3.904, 3.24, 8.363], [10.012, 4.357, 8.733], [6.765, 9.757, 9.696], [6.643, 8.289, 7.47], [4.088, 6.534, 9.581], [8.139, 2.698, 10.28], [10.061, 10.326, 12.201], [7.672, 0.173, 7.262], [10.129, 7.784, 11.634], [0.144, 10.117, 7.469], [0.609, 8.67, 5.301], [5.844, 3.1, 6.6], [0.024, 8.908, 8.55], [0.727, 7.261, 6.101], [7.322, 1.73, 5.076], [8.988, 7.361, 12.69], [1.386, 9.74, 14.758], [4.622, 2.976, 11.852], [1.306, 0.767, 5.544], [0.179, 10.134, 5.839], [2.993, 7.838, 12.03], [0.671, 2.4, 7.517], [2.571, 1.423, 12.703], [3.73, 6.478, 6.368], [7.495, 7.1, 5.342], [5.171, 1.065, 8.986], [7.357, 3.101, 5.982], [4.696, 2.362, 20.709], [10.033, 2.261, 20.806], [7.216, 7.532, 24.049], [0.774, 3.918, 20.382], [4.748, 7.854, 18.596], [8.364, 2.282, 24.477], [7.579, 3.979, 18.773], [8.69, 4.034, 22.664], [7.437, 0.671, 18.664], [2.051, 9.146, 20.729], [3.114, 5.779, 24.474], [0.716, 4.029, 22.471], [0.677, 9.282, 24.429], [8.702, 9.483, 18.898], [5.948, 7.667, 16.936], [8.365, 9.28, 24.477], [8.694, 2.288, 19.117], [5.965, 4.034, 22.464], [0.93, 0.501, 20.271], [6.337, 4.158, 20.398], [0.632, 7.712, 20.354], [7.216, 4.032, 24.05], [3.12, 9.286, 24.473], [5.924, 9.284, 24.418], [4.556, 9.284, 22.944], [5.007, 4.088, 18.848], [9.808, 9.283, 22.955], [3.119, 2.283, 24.473], [7.236, 9.155, 20.221], [3.435, 4.032, 22.656], [9.185, 5.981, 16.885], [2.076, 2.266, 20.357], [-0.102, 5.792, 20.727], [3.44, 7.533, 22.664], [7.533, 5.821, 20.63], [4.555, 2.284, 22.943], [7.219, 0.531, 24.05], [0.675, 2.284, 24.432], [9.807, 2.283, 22.956], [1.969, 4.031, 24.054], [6.143, 0.483, 20.265], [4.183, 10.283, 14.255], [8.688, 7.536, 22.658], [5.919, 5.783, 24.421], [1.969, 7.532, 24.054], [5.966, 7.531, 22.462], [0.718, 7.535, 22.47], [6.926, 6.674, 18.428], [3.439, 0.535, 22.657], [6.425, 1.75, 15.596], [9.95, 0.585, 18.861], [1.974, 0.532, 24.055], [9.299, 5.972, 13.439], [8.772, 5.661, 18.852], [7.889, 8.694, 17.194], [8.251, 3.492, 14.336], [7.273, 2.254, 20.616], [0.672, 5.787, 24.422], [9.611, 7.603, 19.042], [8.362, 5.785, 24.473], [4.553, 5.782, 22.946], [6.054, 7.341, 20.252], [5.923, 2.285, 24.417], [4.78, 9.276, 20.834], [10.064, 3.958, 18.845], [3.451, 9.311, 19.245], [10.003, 9.357, 20.773], [8.692, 0.532, 22.664], [0.718, 0.531, 22.474], [5.967, 0.532, 22.464], [8.904, 7.58, 15.932], [9.803, 5.786, 22.949], [9.945, 4.247, 12.767], [2.601, 4.68, 15.218], [7.073, 7.28, 15.18], [2.564, 0.433, 14.285], [9.128, 8.544, 13.87], [2.027, 10.602, 18.697], [0.388, 3.302, 13.795], [2.245, 6.742, 13.027], [5.957, 8.834, 13.916], [8.818, 3.259, 11.633], [1.658, 8.458, 16.784], [9.136, 0.687, 14.578], [2.445, 4.603, 19.464], [2.728, 1.568, 15.558], [1.835, 7.13, 15.658], [4.8, 10.803, 18.769], [1.822, 7.765, 18.47], [4.912, 5.782, 20.845], [-0.072, 8.906, 16.713], [5.687, 9.418, 16.072], [8.131, 2.101, 15.346], [4.307, 5.138, 13.181], [3.551, 3.154, 19.313], [6.31, 5.074, 11.588], [3.332, 2.373, 17.814], [3.271, 6.006, 14.463], [4.488, 6.77, 15.534], [3.161, 9.413, 16.791], [4.664, 0.747, 16.65]]}, "notes_on_the_results": {"known_limit": "Where our DFT code holds a lanthanide's 4f shell in the core, it uses pslibrary's PAW files with an added f projector. That projector was set by agreement with VASP, so a repeat in VASP isn't wholly independent. "}, "run_times": ["melt and quench of 2 cells with the learned potential PET-MAD, 64 runs (173 atoms): 3,286 to 8,444 s each on 4 vCPUs (AMD EPYC, Intel Xeon).", "r²SCAN relaxation in our DFT code, 126 runs (173 atoms): 131 to 970 s each on 16 vCPUs (AMD EPYC, Intel Xeon).", "HSE06 single point in our DFT code, 4 runs (173 atoms): 811 to 1,374 s each on 16 vCPUs (AMD EPYC, Intel Xeon)."]}